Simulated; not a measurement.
{"formula": "Ba3YbTa2O9", "space_group": "P-3m1", "property": "electric field gradients and quadrupole couplings", "method": {"name": "r²SCAN", "program": "dft", "known_error": "In our tests on 74 crystals, 83 quadrupole couplings of various elements lay typically 10% from the measured ones, and within 25% four times in five, though small ones can be far off."}, "notes": ["The gradients are for atoms at rest. Vzz is the tensor's principal value of largest size. A coupling is the size of eQVzz/h, for the isotope's tabulated quadrupole moment Q (Stone, IAEA, INDC(NDS)-0833, 2021). A site's number counts its element's sites in the structure's order.", "Spin–orbit coupling is left out, which can move the gradients at and beside Yb and Ta. In our tests it moved some heavy elements' by next to nothing, and Bi's in Bi₂Se₃ by over half.", "The remaining notes are on the crystal's structure and ground state.", "r²SCAN binds trivalent Yb too weakly, by about 0.6 eV for each Yb atom beyond its usual error, and divalent YbCl₂ by 0.4, in our tests against measurement."], "caution": "Some of these results are doubtful; see the notes after them.", "structure": {"cell": {"a": 5.909, "c": 7.279}, "sites": [["Ba", "1a", 0, 0, 0], ["Ba", "2d", "1/3", "2/3", 0.3326], ["Yb", "1b", 0, 0, 0.5], ["Ta", "2d", "1/3", "2/3", 0.8332], ["O", "3e", 0.5, 0, 0], ["O", "6i", 0.1766, 0.8234, 0.6849]], "relaxed_in": "r²SCAN", "starting_structure": "a calculated one from the Open Quantum Materials Database"}, "values": {"sites": {"Ba1": {"Vzz_1e21_V_per_m2": 0.19, "asymmetry": 0.0, "isotope": "137Ba", "quadrupole_coupling_size_MHz": 1.06, "highest_NQR_line_MHz": 0.532}, "Ba2": {"Vzz_1e21_V_per_m2": 0.5, "asymmetry": 0.0, "isotope": "137Ba", "quadrupole_coupling_size_MHz": 2.84, "highest_NQR_line_MHz": 1.42}, "Yb": {"Vzz_1e21_V_per_m2": null}, "Ta": {"Vzz_1e21_V_per_m2": 3.53, "asymmetry": 0.0, "isotope": "181Ta", "quadrupole_coupling_size_MHz": 271, "highest_NQR_line_MHz": 58.0}, "O1": {"Vzz_1e21_V_per_m2": 1.96, "asymmetry": 0.08, "Vzz_axis": "at 21° to its shortest bond (to Ta)", "isotope": "17O", "quadrupole_coupling_size_MHz": 1.22, "highest_NQR_line_MHz": 0.364}, "O2": {"Vzz_1e21_V_per_m2": -1.03, "asymmetry": 0.07, "Vzz_axis": "at 14° to its shortest bond (to Ta)", "isotope": "17O", "quadrupole_coupling_size_MHz": 0.637, "highest_NQR_line_MHz": 0.191}}}, "ground_state": {"method": "r²SCAN", "program": "dft", "energy_above_hull_meV_per_atom": 0, "magnetic_order": "none"}, "notes_on_the_results": {"notes": ["In 10²¹ V/m², Vzz comes out as −5.93 (asymmetry 0.00) at Yb. That isn't given as a value, since the f shell may be partly filled, and this calculation can't be relied on for which of its orbitals are filled.", "By Löwdin's projections, O1's p orbital along the axis of Vzz holds 1.64 electrons, and the two across it 1.68 each on average; O2's p orbital along the axis of Vzz holds 1.65 electrons, and the two across it 1.65 each on average. These counts move charge from anions to cations, so they compare only between sites with like neighbours, and to about 0.03 electron. In our tests an imbalance of under 0.2 electron followed the gradient poorly.", "At Ba1, Ba2 and Ta, a coarser mesh of k-points may change the gradient by up to a quarter, or by 0.04 × 10²¹ V/m² where it is small.", "The remaining notes are on the crystal's structure and ground state.", "r²SCAN puts ytterbium's filled 4f states too high, which often closes a gap. In that functional the crystal's electrons nearly fill whole bands, so the real one may well be a semiconductor.", "Spin–orbit coupling takes the ground state's density of states at the Fermi level from 0.24 to 1.65 per eV per atom. So large a change may come from a sharp peak, and is then unreliable."]}, "run_times": {"this_property": ["r²SCAN single point with electric field gradients, 2 runs (15 atoms): 8 s (525 k-points) and 35 s (972 k-points) on 16 vCPUs.", "r²SCAN single point (15 atoms, 576 k-points): 24 s on 16 vCPUs (Intel Xeon).", "Together these used 18 vCPU-minutes."]}}